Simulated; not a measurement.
{"formula": "La4Ge2Sb", "space_group": "I-42d", "property": "electric field gradients and quadrupole couplings", "method": {"name": "r²SCAN", "program": "dft", "known_error": "In our tests on 74 crystals, none a known magnet or with a U, 83 quadrupole couplings lay typically 10% from the measured ones, but small ones can be far off, and in four salts with nearly degenerate d orbitals Fe's Mössbauer splittings were mostly 1.6 to 3 times too large."}, "notes": ["The gradients are for atoms at rest. Vzz is the tensor's principal value of largest size. A coupling is the size of eQVzz/h, for the isotope's tabulated quadrupole moment Q (Stone, IAEA, INDC(NDS)-0833, 2021).", "Spin–orbit coupling is left out, which can move the gradients at and beside Sb. In our tests it moved some heavy elements' by next to nothing, and Bi's in Bi₂Se₃ by over half.", "The gradients are those of the magnetic state, whose order, uneven filling of the orbitals or slight distortion can give a site a gradient or an asymmetry that the structure's symmetry forbids. Where it makes a site's atoms differ, the largest is given. An NQR line leaves out the hyperfine field of that order, which would split it."], "caution": "Some of these results are doubtful; see the notes after them.", "values": {"sites": {"La": {"Vzz_1e21_V_per_m2": -6.03, "asymmetry": 0.74, "isotope": "139La", "quadrupole_coupling_size_MHz": 30.0, "highest_NQR_line_MHz": 6.06}, "Ge": {"Vzz_1e21_V_per_m2": 4.59, "asymmetry": 0.8, "isotope": "73Ge", "quadrupole_coupling_size_MHz": 21.8, "highest_NQR_line_MHz": 3.43}, "Sb": {"Vzz_1e21_V_per_m2": 7.0, "asymmetry": 0.0, "Vzz_axis": "along c", "isotope": "121Sb", "quadrupole_coupling_size_MHz": 91.9, "highest_NQR_line_MHz": 27.6}}}, "structure": {"cell": {"a": 9.552, "c": 9.432}, "sites": [["La", "16e", 0.0675, 0.1762, 0.3155], ["Ge", "8d", 0.3704, 0.25, 0.125], ["Sb", "4a", 0, 0, 0]], "relaxed_in": "r²SCAN", "starting_structure": "a calculated one from the Alexandria database"}, "ground_state": {"method": "r²SCAN", "program": "dft", "energy_above_hull_meV_per_atom": 8, "magnetic_order": "ferromagnetic", "kind_of_order_is_decided_in_this_method": false}, "notes_on_the_results": {"notes": ["By Löwdin's projections, Sb's p orbital along the axis of Vzz holds 1.26 electrons, and the two across it 1.28 each on average. These counts move charge from anions to cations, so they compare only between sites with like neighbours, and to about 0.03 electron. In our tests an imbalance of under 0.2 electron followed the gradient poorly.", "At La and Ge, a coarser mesh of k-points may change the gradient by up to a quarter, or by 0.04 × 10²¹ V/m² where it is small.", "Where the asymmetry is near 1, Vzz's sign and axis say little.", "The remaining notes are on the crystal's structure and ground state.", "The magnetic order is undecided, since the lowest states are too close to rank with confidence. DFT often gives a metal weak moments that the real one lacks, so this one's may not be real."]}, "run_times": {"this_property": ["r²SCAN single point with electric field gradients, 2 runs (14 atoms, spin-polarised): 64 s (6×6×6 k-mesh) and 98 s (8×8×8 k-mesh) on 16 vCPUs (AMD EPYC).", "r²SCAN single point (14 atoms, 6×6×6 k-mesh, spin-polarised): 74 s on 16 vCPUs (AMD EPYC).", "Together these used 63 vCPU-minutes."]}}